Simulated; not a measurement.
{"material": "amorphous Fe₅₅B₂₀Co₂₀Ta₅", "nominal_atomic_percent": {"B": 20.0, "Co": 20.0, "Fe": 55.0, "Ta": 5.0}, "how_its_cells_were_made": "The learned potential PET-OMat-S 1.0 cooled 4 melts of about 100 atoms (starting temperature 2600 to 3000 K) at 72 to 81 K/ps, with its pressure corrected to DFT's, to 45% of their starting temperature, and then to 300 K in a few ps. VASP, in r²SCAN at one k-point, with collinear spin from a ferromagnetic start, then relaxed each glass's atoms and volume at 0 K. So fast a quench leaves more disorder than a real glass has, and the composition may really crystallise or unmix.", "cell": "Number 4 of 4. One cell's values scatter about the glass's.", "atoms_in_the_cell": {"B": 21, "Co": 20, "Fe": 56, "Ta": 5}, "structure": {"method": "A learned potential's quench, relaxed in r²SCAN by VASP.", "cubic_cell_side_angstrom": 10.27, "positions_angstrom": {"B": [[7.87, 4.38, 9.06], [8.81, 1.1, 8.57], [3.6, 3.68, 9.13], [9.27, 6.23, 2.27], [3.54, 1.03, 0.45], [3.73, 8.02, 2.67], [7.74, 9.29, 2.27], [4.99, 1.0, 4.43], [3.86, 4.99, 3.63], [5.56, 8.4, 6.28], [10.27, 8.45, 4.16], [5.62, 6.45, 1.41], [9.04, 8.31, 5.52], [5.71, 2.38, 3.63], [6.77, 5.98, 4.69], [3.06, 4.03, 0.64], [9.29, 2.96, 6.04], [6.77, 0.39, 1.43], [3.49, 9.81, 7.89], [5.98, 2.19, 7.4], [9.35, 6.89, 6.63]], "Co": [[1.92, 4.4, 3.31], [4.16, 4.98, 7.67], [5.12, 6.61, 3.3], [6.71, 0.37, 3.48], [8.86, 4.6, 0.9], [6.65, 8.6, 8.08], [8.75, 0.78, 1.94], [9.2, 0.89, 6.5], [9.6, 2.24, 10.08], [7.27, 9.53, 5.86], [3.75, 2.85, 3.72], [10.12, 4.37, 9.11], [0.45, 6.56, 8.1], [4.0, 7.98, 0.57], [2.64, 9.89, 9.67], [1.64, 8.74, 7.73], [0.23, 8.54, 9.7], [2.3, 7.32, 9.5], [0.18, 2.56, 7.66], [3.24, 9.96, 2.0]], "Fe": [[9.71, 8.51, 2.15], [0.57, 5.06, 5.72], [4.98, 6.5, 5.82], [8.83, 4.93, 7.14], [2.05, 8.72, 3.79], [2.97, 6.73, 4.43], [2.96, 6.05, 1.74], [2.16, 3.58, 7.5], [5.01, 0.14, 6.61], [1.96, 2.36, 9.72], [2.54, 6.43, 7.05], [3.07, 4.63, 5.47], [6.64, 4.92, 0.37], [0.84, 6.59, 3.2], [2.06, 5.11, 9.36], [4.39, 5.6, 10.0], [8.12, 4.24, 4.89], [0.28, 6.48, 0.57], [6.1, 7.55, 10.01], [9.17, 8.93, 7.56], [3.25, 8.71, 6.04], [4.62, 2.76, 0.38], [8.99, 6.46, 4.45], [6.24, 5.99, 8.22], [0.84, 7.51, 5.73], [0.46, 0.39, 8.63], [9.78, 4.4, 3.24], [7.11, 8.01, 3.99], [7.76, 7.29, 1.4], [6.97, 0.57, 8.05], [2.51, 2.13, 1.97], [4.18, 1.51, 8.59], [7.45, 2.91, 2.46], [7.98, 2.8, 7.79], [2.29, 0.96, 7.09], [5.76, 3.56, 8.81], [9.21, 2.0, 4.09], [4.99, 1.25, 2.09], [4.8, 9.1, 4.22], [5.74, 8.78, 1.9], [5.3, 10.13, 10.12], [1.04, 4.3, 1.1], [0.07, 2.43, 2.07], [2.99, 0.57, 4.58], [8.86, 9.94, 4.15], [7.2, 2.03, 0.0], [0.71, 0.32, 0.79], [0.81, 0.31, 3.16], [7.31, 5.44, 2.74], [7.34, 7.06, 6.35], [5.67, 4.28, 4.32], [0.73, 9.94, 5.66], [4.34, 7.91, 8.23], [1.77, 8.28, 1.37], [6.35, 4.33, 6.55], [4.95, 4.37, 2.01]], "Ta": [[8.2, 9.6, 10.16], [7.07, 1.86, 5.46], [4.2, 2.55, 6.08], [8.45, 6.72, 9.14], [1.26, 2.48, 5.0]]}}, "density": {"method": "The volume that VASP's r²SCAN gave after the learned potential's quench.", "known_error": "Against 31 measured amorphous metals it was 3% high on average, and its root-mean-square error in a change was 9%.", "g_per_cm3": 8.34}}